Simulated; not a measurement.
{"formula": "YbS", "space_group": "Fm-3m", "property": "relaxed structure and ground state", "method": {"name": "HSEsol", "program": "our DFT code", "in_general": "The crystal is relaxed with density functional theory in our DFT code, a plane-wave PAW code, using HSEsol, a hybrid of PBEsol with a quarter of exact exchange at short range, with spin. DFT starts from a learned potential's guess (PET-MAD or PET-OMat) where that lies near the starting structure, and from the starting structure too where the guess goes far. A few collinear magnetic orders are tried wherever a moment survives, and the relaxation keeps the starting symmetry unless such an order lowers it. All this is at 0 K, for perfectly ordered crystals, without zero-point energy, spin–orbit coupling, a Hubbard U or long-range dispersion forces. Here r²SCAN relaxes each crystal first and searches its magnetic orders. HSEsol then relaxes it again on a coarser k-mesh, and its energy is corrected to the usual mesh by the change that r²SCAN shows between the two. In HSE06, where we tested it, that leaves an error of about 2 meV per atom in an insulator, and up to 20 in a metal. Where both functionals give a crystal no moments and a gap of over 0.15 eV, and r²SCAN shows that the coarser mesh displaces its structure, that is corrected in the same way.", "caveats": ["With divalent ytterbium a hybrid's gap can depend on the code. In HSE06, on the same structures of YbS, YbSe and YbTe, VASP's gap was narrower than that of our DFT code by 12 to 17%, which is about 0.1 eV. In those DFT code is probably nearer to HSE06's own result, since its all-electron and PAW gaps differed by 1% in YbSe, though no independent code has confirmed that. YbB₆ went the other way, with a small gap in VASP and none in our DFT code.", "HSEsol keeps HSE06's screening length, which HSE06's authors chose partly by its agreement with 13 solids' measured band gaps, and this crystal may have been among them."]}, "notes": ["Yb's 4f electrons are in the valence. Functionals often place such levels poorly, and we haven't tested HSEsol on them."], "values": {"volume_Å3_per_atom": 22.34, "density_g_per_cm3": 7.62, "formation_energy_eV_per_atom": -2.351, "band_gap_eV": 0.77, "least_direct_gap_eV": 1.0, "magnetic_order": "none"}, "structure": {"cell": {"a": 5.633}, "sites": [["Yb", "4a", 0, 0, 0], ["S", "4b", 0.5, 0.5, 0.5]], "relaxed_in": "HSEsol", "starting_structure": "a measured one from the Crystallography Open Database", "before_relaxation": {"space_group": "Fm-3m", "cell": {"a": 5.677}, "sites": [["Yb", "4a", 0, 0, 0], ["S", "4b", 0.5, 0.5, 0.5]]}}, "measured": ["Measured at an unlisted temperature: a = 5.677 Å (Valence Instab. Relat. Narrow-Band Phenom., Proc. Int. Conf., page 61, 1977; COD 1538573). The relaxed volume is 2.3% smaller."], "notes_on_the_results": {"notes": ["Relaxed YbS: space group Fm-3m, 2 atoms in the primitive cell, 22.34 Å³ per atom, 7.62 g/cm³", "Neighbours: Yb has 6 S at 2.82 Å [YbS₆ octahedron]. S has 6 Yb at 2.82 Å. The shortest Yb–Yb distance is 3.98 Å.", "Formation energy: −2.351 eV per atom, from fcc Yb (space group Fm-3m) and orthorhombic S₈ (space group Fddd).", "Magnetism: no moments. No lower state with moments came from a search in r²SCAN.", "HSEsol began from r²SCAN's result, and ran on a coarser k-mesh. r²SCAN makes this crystal a metal, unlike HSEsol, so it can't correct the energy for that mesh, which may leave it off by up to about 20 meV per atom.", "r²SCAN had relaxed the crystal to 21.46 Å³ per atom.", "Band gap (HSEsol): 0.77 eV, indirect, from Γ to X. The least direct gap is 1.00 eV, at X. On this structure r²SCAN has no gap."]}, "run_times": {"this_calculation": ["Our DFT code, r²SCAN single point, 6 runs (2 atoms): from 2 s (11×11×11 k-mesh, light settings) to 8 s (11×11×11 k-mesh, spin-polarised, light settings) on 4 vCPUs (Intel Xeon), summing to 27 s.", "Our DFT code, r²SCAN relaxation, 2 runs (2 atoms): 20 s (17×17×17 k-mesh, 2 steps) and 39 s (12×12×12 k-mesh, 7 steps) on 4 vCPUs (Intel Xeon).", "Our DFT code, HSEsol relaxation (2 atoms, 1,024 k-points, 4 steps): 80 s on 16 vCPUs (Intel Xeon).", "Our DFT code, r²SCAN single point with band energies (2 atoms, 1,024 k-points, bands at 177 k-points): 3 s on 4 vCPUs (Intel Xeon).", "Our DFT code, HSEsol single point with band energies (2 atoms, 7×7×7 k-mesh, bands at 4 k-points): 2.2 min on 16 vCPUs (Intel Xeon).", "Together these used 63 vCPU-minutes."]}}